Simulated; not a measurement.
{"formula": "YAl2N3", "space_group": "Cmc2_1", "property": "effective masses", "method": {"name": "r²SCAN without spin–orbit coupling or phonons, as the bare bands' conductivity masses, averaged over each edge's carriers at 300 K", "program": "The DFT code and BoltzTraP2 26.3.1", "known_error": "In our tests against HSE06 with spin–orbit coupling, r²SCAN's mean masses were 8% off for the electrons of 12 semiconductors and 13% off for the holes of nine, which were mostly too light."}, "notes": ["A carrier's mass is the harmonic mean over directions.", "The distance to the next band is the least at one k-point, among the states within 0.1 eV of the edge.", "Coordinates of k are in the reciprocal axes of the conventional cell.", "The remaining notes are on the crystal's structure and ground state.", "The gap in r²SCAN is typically 20 to 30% too narrow, by our tests."], "values": {"electron_mass_mₑ": 0.63, "electron_masses_by_direction_mₑ": {"along c": 0.44, "along b": 0.58, "along a": 1.4}, "electron_density_of_states_mass_mₑ": 0.69, "effective_density_of_conduction_states_at_300_K_per_cm3": 1.4e+19, "conduction_bottom_at": "Γ", "distance_to_the_next_conduction_band_eV": 0.94, "hole_mass_mₑ": 1.5, "hole_masses_by_direction_mₑ": {"along c": 1.1, "along b": 1.4, "along a": 2.2}, "hole_density_of_states_mass_mₑ": 1.5, "effective_density_of_valence_states_at_300_K_per_cm3": 4.4e+19, "valence_top_at": "zone-boundary point k = (1, 0, 0)", "distance_to_the_next_valence_band_eV": 0.02}, "structure": {"cell": {"a": 10.126, "b": 5.737, "c": 5.126}, "sites": [["Y", "4a", 0, 0.1934, 0], ["Al", "8b", 0.1756, 0.3348, 0.4737], ["N", "4a", 0, 0.2114, 0.5281], ["N", "8b", 0.1942, 0.3622, 0.1092]], "relaxed_in": "r²SCAN", "starting_structure": "a calculated one from the Materials Project"}, "ground_state": {"method": "r²SCAN", "program": "dft", "energy_above_hull_meV_per_atom": 99, "magnetic_order": "none"}, "run_times": {"this_property": ["r²SCAN single point with band energies, 2 runs (12 atoms, 72 k-points): 10 s (bands at 35 k-points) and 11 s (bands at 70 k-points) on 4 vCPUs (AMD EPYC).", "r²SCAN single point with band energies, 4 runs (12 atoms, 72 k-points): from 7 s (bands at 194 k-points) to 9 s (bands at 320 k-points) on 16 vCPUs (AMD EPYC), summing to 32 s.", "BoltzTraP2, band interpolation and Boltzmann transport (12 atoms, 3 bands, 504 irreducible k-points): 15 s on 4 vCPUs (Intel Xeon).", "Together these used 11 vCPU-minutes."]}}